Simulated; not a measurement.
{"material": "amorphous Hf₀.₆Nb₀.₄O₂.₂ on SiGe₃", "family": "amorphous insulators on silicon, germanium and other cubic channels", "design": {"channel": "SiGe3", "host": "Hf", "guest": "Nb", "share": 0.4, "nitrogen": 0}, "what": "one periodic stack of amorphous Hf₀.₆Nb₀.₄O₂.₂ and SiGe₃(001), with two interfaces", "formula": "Hf21Nb14Ge64O93Si24", "method": "A stack is periodic, with two abrupt interfaces on SiGe₃(001), and has no native oxide, interlayer, hydrogen or fixed charge. The insulator has just enough extra anions to take the electrons of the faces' cut bonds. The channel is an unstrained, ordered cell of eight atoms, and not a random alloy. The insulator was melted and quenched between the faces by the learned potential PET-MAD, with every mass set to 25 u, under restraints that keep the channel whole, its back bonds free of anions, the anions apart and the film unpolarised. Then r²SCAN relaxed it for up to about eight steps at one k-point, with the channel's inner planes held, and lined up the two sides by the potentials at their atoms. The insulator's edges are medians over 6 cells of the glass alone, which PET-MAD quenched and r²SCAN relaxed. They are from PBE0 with 1/ε∞ of exact exchange, in one snapshot of PET-MAD's zero-point and 300 K vibrations. The channel's edges are HSE06's at r²SCAN's lattice, with the valence edge raised as spin–orbit coupling raises r²SCAN's. The code is our DFT code, but for the channel's lattice and spin–orbit shift and the glass's ε∞, which are VASP's.", "check_against_measurements": {"summary": "This method failed its check, against internal photoemission from one group on 12 channels and photoemission from seven groups on silicon. Between channels, a change in the insulator's conduction edge over the channel's valence edge was 0.68 eV off (root mean square), where 0.5 was allowed and predicting no change gives 0.70. A change of insulator was 0.69 eV off for electrons, against 0.64, and 0.87 for holes, against 0.92. Without silica, both were about twice as far off as predicting no change. Against internal photoemission, the conduction edges of insulators other than silica lay 0.5 eV too low on silicon, on average, and 0.5 eV too high on germanium. Barriers for holes were 0.7 eV too high on average, and Al₂O₃'s and HfO₂'s on silicon 0.9 to 2.3 eV too high. Nine of the alloy channels weren't compared, SiGe among them. The channel's gap, which the barrier for electrons subtracts, is unchecked, as are the density, the permittivity and the bonds.", "properties": {}}, "caveats": ["The potential feels no long-range field, and it sets where the ions near the interface end up, and so the interface's dipole. Melting eight pairs again in r²SCAN moved their mean barriers by up to 0.7 eV, and the standard errors leave that out.", "A stack has a gap if r²SCAN gives it over 0.3 eV at its one k-point. The others are averaged in, and the mean is unsound if they are the majority.", "By our own rule, a cell is partly crystallised if its cations' strongest Bragg peak is over half a perfect crystal's. Glassy ones have 0.15 to 0.4 of it, and some lie between.", "The hybrid's gaps of these glasses can miss those of real films by about 2 eV either way. Silica's is 9.9 eV against a measured 8.9 (Afanas'ev and Stesmans, 2000)."], "this_stack": {"electron_barrier_ev": 1.668, "hole_barrier_ev": 3.026, "r2scan_gap_at_one_k_point_ev": 1.183}, "mean_of_all_stacks": {"electron_barrier_ev": 1.458, "hole_barrier_ev": 3.238, "percent_with_a_gap": 100.0}, "partly_crystallised": false, "strongest_bragg_peak_of_the_cations": 0.27, "mean_atom_of_the_channel_faces": {"bonds_to_insulator_anions": 2.0, "bonds_to_insulator_cations": 0.0, "bonds_along_the_face": 0.0, "share_with_under_four_bonds": 0.0}, "largest_force_left_ev_angstrom": 0.112, "quench_ps": 13.8, "structure_from_learned_potential": {"lattice_angstrom": [[11.229, 0.0, 0.0], [0.0, 11.229, 0.0], [0.0, 0.0, 32.831]], "sites_fractional": [["Ge", 0.0437, 0.0064, 0.4279], ["Ge", 0.2329, 0.235, 0.4288], ["Ge", 0.9941, 0.4996, 0.431], ["Ge", 0.281, 0.7565, 0.4293], ["Ge", 0.4767, 0.9774, 0.4244], ["Ge", 0.7744, 0.2619, 0.429], ["Ge", 0.537, 0.5159, 0.4281], ["Ge", 0.7368, 0.7375, 0.4301], ["Ge", 0.3664, 0.1207, 0.3839], ["Ge", 0.3846, 0.6161, 0.3854], ["Ge", 0.8842, 0.1137, 0.3879], ["Ge", 0.8715, 0.6237, 0.3852], ["Si", 0.128, 0.3805, 0.3857], ["Si", 0.143, 0.8692, 0.3836], ["Si", 0.6369, 0.3735, 0.3849], ["Si", 0.6276, 0.8749, 0.3854], ["Si", 0.25, 0.9978, 0.3406], ["Si", 0.2512, 0.4988, 0.3434], ["Si", 0.7506, 0.9992, 0.3443], ["Si", 0.7508, 0.4995, 0.3421], ["Ge", 0.0024, 0.2515, 0.3442], ["Ge", 0.0025, 0.7511, 0.3442], ["Ge", 0.5014, 0.2502, 0.3446], ["Ge", 0.5039, 0.7504, 0.3428], ["Ge", 0.1264, 0.1236, 0.2993], ["Ge", 0.3736, 0.3764, 0.2993], ["Ge", 0.1264, 0.6236, 0.2993], ["Ge", 0.3736, 0.8764, 0.2993], ["Ge", 0.6264, 0.1236, 0.2993], ["Ge", 0.8736, 0.3764, 0.2993], ["Ge", 0.6264, 0.6236, 0.2993], ["Ge", 0.8736, 0.8764, 0.2993], ["Ge", 0.0014, 0.9986, 0.2556], ["Ge", 0.2486, 0.2514, 0.2556], ["Ge", 0.0014, 0.4986, 0.2556], ["Ge", 0.2486, 0.7514, 0.2556], ["Ge", 0.5014, 0.9986, 0.2556], ["Ge", 0.7486, 0.2514, 0.2556], ["Ge", 0.5014, 0.4986, 0.2556], ["Ge", 0.7486, 0.7514, 0.2556], ["Ge", 0.3736, 0.1236, 0.2128], ["Ge", 0.3736, 0.6236, 0.2128], ["Ge", 0.8736, 0.1236, 0.2128], ["Ge", 0.8736, 0.6236, 0.2128], ["Si", 0.1264, 0.3764, 0.2128], ["Si", 0.1264, 0.8764, 0.2128], ["Si", 0.6264, 0.3764, 0.2128], ["Si", 0.6264, 0.8764, 0.2128], ["Si", 0.2486, 0.9986, 0.171], ["Si", 0.2486, 0.4986, 0.171], ["Si", 0.7486, 0.9986, 0.171], ["Si", 0.7486, 0.4986, 0.171], ["Ge", 0.0014, 0.2514, 0.171], ["Ge", 0.0014, 0.7514, 0.171], ["Ge", 0.5014, 0.2514, 0.171], ["Ge", 0.5014, 0.7514, 0.171], ["Ge", 0.1264, 0.1236, 0.1283], ["Ge", 0.3736, 0.3764, 0.1283], ["Ge", 0.1264, 0.6236, 0.1283], ["Ge", 0.3736, 0.8764, 0.1283], ["Ge", 0.6264, 0.1236, 0.1283], ["Ge", 0.8736, 0.3764, 0.1283], ["Ge", 0.6264, 0.6236, 0.1283], ["Ge", 0.8736, 0.8764, 0.1283], ["Ge", 0.0061, 0.9957, 0.0816], ["Ge", 0.2508, 0.2517, 0.0838], ["Ge", 0.0031, 0.4979, 0.0857], ["Ge", 0.2463, 0.7552, 0.0834], ["Ge", 0.5053, 0.9981, 0.0873], ["Ge", 0.753, 0.2501, 0.0856], ["Ge", 0.5024, 0.5005, 0.082], ["Ge", 0.7531, 0.7479, 0.0834], ["Ge", 0.3813, 0.1203, 0.0449], ["Ge", 0.3716, 0.6317, 0.0404], ["Ge", 0.8776, 0.1263, 0.0421], ["Ge", 0.8791, 0.6167, 0.0416], ["Si", 0.1342, 0.3866, 0.043], ["Si", 0.1316, 0.8756, 0.0352], ["Si", 0.6414, 0.379, 0.0421], ["Si", 0.6415, 0.8927, 0.0452], ["Si", 0.2841, 0.9885, 0.9989], ["Si", 0.2304, 0.5254, 0.9989], ["Si", 0.745, 0.0234, 0.998], ["Si", 0.7852, 0.4712, 0.9982], ["Ge", 0.9949, 0.2704, 0.0034], ["Ge", 0.013, 0.7234, 0.9955], ["Ge", 0.5367, 0.2245, 0.0065], ["Ge", 0.4928, 0.7903, 0.0073], ["O", 0.5083, 0.3644, 0.8831], ["Hf", 0.2106, 0.0172, 0.7625], ["O", 0.7316, 0.1367, 0.5558], ["Nb", 0.7491, 0.7339, 0.6418], ["O", 0.3168, 0.5091, 0.8926], ["Hf", 0.9832, 0.8073, 0.6948], ["Hf", 0.9747, 0.6042, 0.5909], ["O", 0.2688, 0.3553, 0.8152], ["O", 0.0565, 0.4473, 0.7874], ["O", 0.2355, 0.6666, 0.4718], ["Nb", 0.1268, 0.5782, 0.7548], ["O", 0.9448, 0.1072, 0.7117], ["O", 0.1434, 0.5464, 0.6207], ["O", 0.1082, 0.8641, 0.9242], ["O", 0.8571, 0.3386, 0.7036], ["Hf", 0.9947, 0.8549, 0.7951], ["Hf", 0.4072, 0.3647, 0.5134], ["O", 0.1514, 0.1778, 0.7747], ["O", 0.1544, 0.9374, 0.816], ["O", 0.7045, 0.1818, 0.7515], ["O", 0.8834, 0.3726, 0.9856], ["O", 0.7525, 0.2349, 0.8558], ["O", 0.2595, 0.0634, 0.9574], ["Nb", 0.4023, 0.4111, 0.7765], ["O", 0.5022, 0.4531, 0.4755], ["O", 0.0267, 0.9097, 0.4692], ["O", 0.8903, 0.9206, 0.5397], ["O", 0.6904, 0.8121, 0.8065], ["O", 0.3078, 0.2827, 0.4723], ["O", 0.5916, 0.6996, 0.6546], ["Hf", 0.5395, 0.0924, 0.7631], ["O", 0.3069, 0.4514, 0.9667], ["O", 0.1306, 0.6173, 0.9815], ["Hf", 0.6786, 0.6706, 0.927], ["Hf", 0.9347, 0.3622, 0.51], ["O", 0.0199, 0.4776, 0.5471], ["O", 0.7481, 0.5728, 0.6874], ["O", 0.9367, 0.7092, 0.6414], ["O", 0.2722, 0.4758, 0.5301], ["O", 0.9711, 0.2038, 0.5292], ["O", 0.634, 0.1109, 0.985], ["Hf", 0.7825, 0.427, 0.6551], ["Nb", 0.101, 0.4207, 0.6529], ["O", 0.2775, 0.2555, 0.9029], ["Hf", 0.1406, 0.1417, 0.9134], ["O", 0.7918, 0.0051, 0.8786], ["O", 0.5118, 0.1221, 0.8976], ["O", 0.4356, 0.5415, 0.8173], ["Nb", 0.1638, 0.8626, 0.8717], ["O", 0.9293, 0.2461, 0.7937], ["Hf", 0.7171, 0.813, 0.5404], ["O", 0.7358, 0.2081, 0.4777], ["O", 0.9029, 0.0066, 0.8049], ["O", 0.2268, 0.0804, 0.7002], ["O", 0.0914, 0.6791, 0.7104], ["O", 0.5156, 0.4822, 0.7439], ["O", 0.1267, 0.1291, 0.4471], ["O", 0.7312, 0.8438, 0.6013], ["O", 0.7792, 0.4285, 0.5243], ["Nb", 0.8578, 0.2187, 0.7422], ["O", 0.9994, 0.628, 0.4695], ["O", 0.5985, 0.6971, 0.7355], ["O", 0.0932, 0.6939, 0.5436], ["Nb", 0.3357, 0.2092, 0.6892], ["O", 0.3964, 0.9033, 0.9786], ["O", 0.7339, 0.5288, 0.9569], ["O", 0.0567, 0.217, 0.9578], ["Nb", 0.1138, 0.3039, 0.809], ["O", 0.7903, 0.8269, 0.6885], ["Hf", 0.0563, 0.0961, 0.6653], ["O", 0.0063, 0.0417, 0.8915], ["Nb", 0.5721, 0.5639, 0.6949], ["Hf", 0.415, 0.9944, 0.9156], ["O", 0.3814, 0.0143, 0.7711], ["O", 0.3812, 0.868, 0.4484], ["O", 0.4994, 0.4394, 0.5662], ["O", 0.2841, 0.5415, 0.7587], ["O", 0.2886, 0.7484, 0.8654], ["O", 0.8217, 0.9672, 0.962], ["Nb", 0.6194, 0.1161, 0.5115], ["Nb", 0.3848, 0.3619, 0.9214], ["O", 0.0942, 0.6937, 0.7932], ["O", 0.8856, 0.3737, 0.4468], ["O", 0.5946, 0.0561, 0.8226], ["O", 0.4471, 0.5244, 0.6576], ["O", 0.4717, 0.2822, 0.9621], ["O", 0.6158, 0.9527, 0.5252], ["Hf", 0.91, 0.8881, 0.9133], ["O", 0.7798, 0.5746, 0.6085], ["O", 0.762, 0.7874, 0.8926], ["O", 0.0836, 0.4291, 0.4755], ["O", 0.5459, 0.0707, 0.4598], ["O", 0.2655, 0.0057, 0.8828], ["O", 0.6211, 0.6699, 0.545], ["O", 0.8684, 0.6921, 0.5493], ["O", 0.9197, 0.745, 0.9531], ["Hf", 0.6597, 0.9126, 0.855], ["O", 0.6807, 0.3725, 0.6072], ["O", 0.9488, 0.4299, 0.6286], ["O", 0.9567, 0.122, 0.6174], ["O", 0.632, 0.9541, 0.7406], ["O", 0.5822, 0.7463, 0.9666], ["O", 0.514, 0.8763, 0.8883], ["O", 0.058, 0.9259, 0.6595], ["Hf", 0.9646, 0.7807, 0.5045], ["O", 0.6139, 0.3958, 0.6783], ["Nb", 0.7068, 0.8117, 0.749], ["Hf", 0.8939, 0.0848, 0.5631], ["Hf", 0.8963, 0.1302, 0.8474], ["O", 0.3292, 0.3246, 0.7295], ["O", 0.4988, 0.2698, 0.7962], ["Hf", 0.5058, 0.3857, 0.6259], ["O", 0.4739, 0.1435, 0.7071], ["O", 0.0801, 0.9059, 0.742], ["O", 0.4972, 0.2131, 0.5296], ["O", 0.0622, 0.2365, 0.8602], ["O", 0.6308, 0.6308, 0.4465], ["O", 0.0962, 0.4544, 0.7061], ["O", 0.9988, 0.8194, 0.8584], ["Hf", 0.6719, 0.5088, 0.5604], ["Hf", 0.582, 0.223, 0.8527], ["O", 0.5481, 0.6246, 0.8906], ["Nb", 0.4007, 0.6168, 0.8647], ["Nb", 0.1491, 0.564, 0.5091], ["O", 0.3954, 0.2555, 0.6376], ["O", 0.1612, 0.2584, 0.6547], ["O", 0.8812, 0.7817, 0.7537], ["O", 0.7911, 0.7884, 0.4784]]}, "structure_after_r2scan": {"lattice_angstrom": [[11.229, 0.0, 0.0], [0.0, 11.229, 0.0], [0.0, 0.0, 32.831]], "sites_fractional": [["Ge", 0.0366, 0.0168, 0.4279], ["Ge", 0.2316, 0.2346, 0.4223], ["Ge", 0.9885, 0.467, 0.4202], ["Ge", 0.2783, 0.7682, 0.4288], ["Ge", 0.4789, 0.9797, 0.4215], ["Ge", 0.7576, 0.2544, 0.4265], ["Ge", 0.5309, 0.5204, 0.4288], ["Ge", 0.7343, 0.7417, 0.4302], ["Ge", 0.3678, 0.1186, 0.3812], ["Ge", 0.3775, 0.6193, 0.3867], ["Ge", 0.8748, 0.1115, 0.3874], ["Ge", 0.8751, 0.6264, 0.3881], ["Si", 0.1282, 0.3685, 0.3784], ["Si", 0.1373, 0.8765, 0.3851], ["Si", 0.6288, 0.3766, 0.3851], ["Si", 0.6278, 0.8732, 0.3842], ["Si", 0.2475, 0.9967, 0.3397], ["Si", 0.2513, 0.5007, 0.3419], ["Si", 0.7485, 0.9969, 0.3426], ["Si", 0.7512, 0.501, 0.343], ["Ge", 0.9946, 0.2432, 0.3414], ["Ge", 0.0036, 0.7522, 0.3443], ["Ge", 0.5006, 0.2516, 0.343], ["Ge", 0.5012, 0.7481, 0.3426], ["Ge", 0.1264, 0.1236, 0.2993], ["Ge", 0.3736, 0.3764, 0.2993], ["Ge", 0.1264, 0.6236, 0.2993], ["Ge", 0.3736, 0.8764, 0.2993], ["Ge", 0.6264, 0.1236, 0.2993], ["Ge", 0.8736, 0.3764, 0.2993], ["Ge", 0.6264, 0.6236, 0.2993], ["Ge", 0.8736, 0.8764, 0.2993], ["Ge", 0.0014, 0.9986, 0.2556], ["Ge", 0.2486, 0.2514, 0.2556], ["Ge", 0.0014, 0.4986, 0.2556], ["Ge", 0.2486, 0.7514, 0.2556], ["Ge", 0.5014, 0.9986, 0.2556], ["Ge", 0.7486, 0.2514, 0.2556], ["Ge", 0.5014, 0.4986, 0.2556], ["Ge", 0.7486, 0.7514, 0.2556], ["Ge", 0.3736, 0.1236, 0.2128], ["Ge", 0.3736, 0.6236, 0.2128], ["Ge", 0.8736, 0.1236, 0.2128], ["Ge", 0.8736, 0.6236, 0.2128], ["Si", 0.1264, 0.3764, 0.2128], ["Si", 0.1264, 0.8764, 0.2128], ["Si", 0.6264, 0.3764, 0.2128], ["Si", 0.6264, 0.8764, 0.2128], ["Si", 0.2486, 0.9986, 0.171], ["Si", 0.2486, 0.4986, 0.171], ["Si", 0.7486, 0.9986, 0.171], ["Si", 0.7486, 0.4986, 0.171], ["Ge", 0.0014, 0.2514, 0.171], ["Ge", 0.0014, 0.7514, 0.171], ["Ge", 0.5014, 0.2514, 0.171], ["Ge", 0.5014, 0.7514, 0.171], ["Ge", 0.1264, 0.1236, 0.1283], ["Ge", 0.3736, 0.3764, 0.1283], ["Ge", 0.1264, 0.6236, 0.1283], ["Ge", 0.3736, 0.8764, 0.1283], ["Ge", 0.6264, 0.1236, 0.1283], ["Ge", 0.8736, 0.3764, 0.1283], ["Ge", 0.6264, 0.6236, 0.1283], ["Ge", 0.8736, 0.8764, 0.1283], ["Ge", 0.0011, 0.9988, 0.0822], ["Ge", 0.2456, 0.2549, 0.0842], ["Ge", 0.9975, 0.5018, 0.0851], ["Ge", 0.2437, 0.7552, 0.0839], ["Ge", 0.5002, 0.0017, 0.0871], ["Ge", 0.7471, 0.2534, 0.0852], ["Ge", 0.4994, 0.5018, 0.0823], ["Ge", 0.7493, 0.7507, 0.0835], ["Ge", 0.3711, 0.1214, 0.0442], ["Ge", 0.3643, 0.6278, 0.0403], ["Ge", 0.8666, 0.1248, 0.042], ["Ge", 0.8699, 0.6189, 0.0395], ["Si", 0.1239, 0.3849, 0.0421], ["Si", 0.124, 0.875, 0.0363], ["Si", 0.6311, 0.3794, 0.0401], ["Si", 0.6314, 0.8905, 0.0446], ["Si", 0.2751, 0.9831, 1.0], ["Si", 0.2195, 0.5253, 0.9989], ["Si", 0.7271, 0.0253, 0.9985], ["Si", 0.7748, 0.4725, 0.9961], ["Ge", 0.981, 0.2696, 0.0037], ["Ge", 0.0077, 0.7275, 0.995], ["Ge", 0.5197, 0.2275, 0.0045], ["Ge", 0.4833, 0.7853, 0.0078], ["O", 0.4618, 0.3504, 0.879], ["Hf", 0.1712, 0.0163, 0.7578], ["O", 0.6984, 0.1621, 0.5548], ["Nb", 0.7086, 0.7316, 0.6387], ["O", 0.2736, 0.4925, 0.8895], ["Hf", 0.941, 0.8069, 0.6928], ["Hf", 0.9481, 0.6179, 0.588], ["O", 0.2269, 0.3512, 0.8105], ["O", 0.0119, 0.4482, 0.7846], ["O", 0.2321, 0.6889, 0.4728], ["Nb", 0.085, 0.5757, 0.7523], ["O", 0.9036, 0.1038, 0.7091], ["O", 0.1109, 0.55, 0.6205], ["O", 0.0836, 0.9101, 0.9196], ["O", 0.8137, 0.3343, 0.6972], ["Hf", 0.9586, 0.8518, 0.7933], ["Hf", 0.3778, 0.3821, 0.5094], ["O", 0.1083, 0.1733, 0.7707], ["O", 0.1254, 0.9327, 0.8136], ["O", 0.6623, 0.1767, 0.7471], ["O", 0.8743, 0.3748, 0.9834], ["O", 0.7089, 0.2348, 0.851], ["O", 0.246, 0.0492, 0.9569], ["Nb", 0.3598, 0.4058, 0.7732], ["O", 0.4957, 0.4694, 0.4784], ["O", 0.0119, 0.9428, 0.4735], ["O", 0.8538, 0.9477, 0.54], ["O", 0.6574, 0.8081, 0.8047], ["O", 0.2999, 0.3055, 0.4629], ["O", 0.552, 0.6983, 0.6527], ["Hf", 0.4982, 0.0873, 0.7587], ["O", 0.292, 0.4531, 0.9649], ["O", 0.1246, 0.6212, 0.9808], ["Hf", 0.6442, 0.6595, 0.923], ["Hf", 0.9089, 0.3838, 0.5057], ["O", 0.9898, 0.4999, 0.5427], ["O", 0.7104, 0.5704, 0.6825], ["O", 0.8961, 0.7091, 0.6403], ["O", 0.2374, 0.4868, 0.5225], ["O", 0.9462, 0.2309, 0.5288], ["O", 0.6211, 0.1166, 0.9846], ["Hf", 0.7459, 0.4283, 0.6486], ["Nb", 0.0621, 0.4224, 0.6502], ["O", 0.2355, 0.2413, 0.9052], ["Hf", 0.1099, 0.1115, 0.9158], ["O", 0.7521, 0.0016, 0.8747], ["O", 0.4881, 0.108, 0.8952], ["O", 0.3946, 0.5332, 0.8153], ["Nb", 0.1377, 0.8629, 0.8671], ["O", 0.8847, 0.2473, 0.7884], ["Hf", 0.6911, 0.8277, 0.5387], ["O", 0.7214, 0.2155, 0.4769], ["O", 0.8728, 0.0052, 0.8036], ["O", 0.1875, 0.0775, 0.6964], ["O", 0.0498, 0.6789, 0.7085], ["O", 0.4747, 0.4754, 0.7402], ["O", 0.1196, 0.1428, 0.4441], ["O", 0.6893, 0.8474, 0.6003], ["O", 0.7516, 0.4468, 0.5186], ["Nb", 0.8142, 0.2182, 0.7373], ["O", 0.9952, 0.6757, 0.4727], ["O", 0.5652, 0.6873, 0.7337], ["O", 0.0742, 0.7142, 0.5468], ["Nb", 0.2967, 0.2079, 0.6844], ["O", 0.3855, 0.8973, 0.9801], ["O", 0.7201, 0.5317, 0.9552], ["O", 0.0381, 0.1962, 0.9605], ["Nb", 0.0695, 0.3015, 0.8048], ["O", 0.7488, 0.8224, 0.6871], ["Hf", 0.0172, 0.0962, 0.6634], ["O", 0.9529, 0.0587, 0.8919], ["Nb", 0.5343, 0.5583, 0.6918], ["Hf", 0.3892, 0.9845, 0.9145], ["O", 0.3409, 0.0103, 0.7669], ["O", 0.3841, 0.8746, 0.4469], ["O", 0.4603, 0.4528, 0.5633], ["O", 0.2426, 0.536, 0.7552], ["O", 0.2511, 0.7379, 0.8665], ["O", 0.7952, 0.9677, 0.9608], ["Nb", 0.5933, 0.1306, 0.5094], ["Nb", 0.3478, 0.3481, 0.9204], ["O", 0.057, 0.6914, 0.7914], ["O", 0.874, 0.3636, 0.4413], ["O", 0.5534, 0.0478, 0.8184], ["O", 0.4076, 0.5231, 0.655], ["O", 0.4454, 0.2718, 0.9593], ["O", 0.589, 0.9685, 0.524], ["Hf", 0.8774, 0.8941, 0.9117], ["O", 0.7425, 0.5802, 0.6027], ["O", 0.7307, 0.7829, 0.8929], ["O", 0.0543, 0.458, 0.47], ["O", 0.54, 0.0838, 0.4551], ["O", 0.2478, 0.0003, 0.8782], ["O", 0.598, 0.6817, 0.5393], ["O", 0.8469, 0.7189, 0.5504], ["O", 0.9257, 0.7586, 0.9509], ["Hf", 0.6216, 0.9082, 0.8526], ["O", 0.6424, 0.3794, 0.6011], ["O", 0.9134, 0.4343, 0.6236], ["O", 0.9196, 0.1355, 0.6163], ["O", 0.5887, 0.9457, 0.7382], ["O", 0.5612, 0.739, 0.9646], ["O", 0.4811, 0.861, 0.8869], ["O", 0.0139, 0.9265, 0.6569], ["Hf", 0.9489, 0.8114, 0.5078], ["O", 0.5769, 0.394, 0.673], ["Nb", 0.6687, 0.8066, 0.7467], ["Hf", 0.8614, 0.1119, 0.5608], ["Hf", 0.8557, 0.1332, 0.8444], ["O", 0.2883, 0.3205, 0.7255], ["O", 0.4564, 0.2633, 0.792], ["Hf", 0.4679, 0.3889, 0.6213], ["O", 0.4328, 0.138, 0.7025], ["O", 0.0406, 0.9034, 0.7403], ["O", 0.4658, 0.2257, 0.5248], ["O", 0.0203, 0.236, 0.8544], ["O", 0.6265, 0.636, 0.445], ["O", 0.0481, 0.4536, 0.7036], ["O", 0.9717, 0.8213, 0.8581], ["Hf", 0.6343, 0.5171, 0.5539], ["Hf", 0.5406, 0.2137, 0.8484], ["O", 0.5068, 0.6041, 0.8909], ["Nb", 0.3604, 0.6021, 0.864], ["Nb", 0.1212, 0.5979, 0.5053], ["O", 0.3576, 0.2586, 0.6333], ["O", 0.1237, 0.2596, 0.653], ["O", 0.8439, 0.7808, 0.7524], ["O", 0.7769, 0.8055, 0.478]]}, "definitions": "The barrier for holes is the channel's valence edge less the insulator's, and that for electrons is the insulator's conduction edge less the channel's. By our own rule, the glass's valence edge passes over one filled level for every 20 anions, which in oxides usually puts it 0.2 to 0.7 eV under the highest, and with nitrogen can put it further. Its conduction edge passes over up to as many empty levels that are spread over fewer than ten atoms.", "run_times": ["r²SCAN and HSE06 on the channel's crystal in our DFT code (8 atoms): 227 s on 16 vCPUs (AMD EPYC).", "melt, quench and vibrations of the glass with PET-MAD, 6 runs (96 atoms): 1,964 to 2,461 s each on 4 vCPUs (AMD EPYC).", "r²SCAN relaxation of the glass in our DFT code, 6 runs (96 atoms): 124 to 821 s each on 16 vCPUs (AMD EPYC).", "levels of the glass in our DFT code, once with HSE06 and twice with dielectric-dependent PBE0, 6 runs (96 atoms): 454 to 756 s each on 16 vCPUs (AMD EPYC, Intel Xeon).", "melt and quench of the insulator on the channel with PET-MAD, 10 runs (216 atoms): 1,114 to 1,412 s each on 16 vCPUs (AMD EPYC).", "r²SCAN relaxation of the stack in our DFT code, 10 runs (216 atoms): 258 to 770 s each on 16 vCPUs (AMD EPYC, Intel Xeon)."]}